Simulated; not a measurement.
{"material": "A free film of polar orthorhombic (Pca2₁) HfO2 with (111) faces, 5 layers of cations thick, at -1.5% biaxial strain, bare", "series": ["A free film of polar orthorhombic (Pca2₁) HfO2 with (111) faces, 5 layers of cations thick, bare. What changes is the strain.", "A free film of HfO2 with faces that come from the fluorite cube's {111}, 5 layers of cations thick, at -1.5% biaxial strain, bare. What changes is the phase and its face.", "A free film of a compound in the phase polar orthorhombic (Pca2₁) with (111) faces, 5 layers of cations thick, at -1.5% biaxial strain, bare. What changes is the compound.", "A free film of polar orthorhombic (Pca2₁) HfO2 with (111) faces, 5 layers of cations thick, at -1.5% biaxial strain. What changes is what cancels the polarisation's bound charge."], "method": "Plane-wave PAW DFT in VASP 6.6.1, with static nuclei and a 600 eV cutoff, on a neutral periodic film of Hf20O40 with 14 Å of vacuum and a dipole correction. It was cut from the crystal's r²SCAN+rVV10 structure (indexed on a cell of 5.225, 5.015 and 5.038 Å at 90.0°, 90.0° and 90.0°), with a face of 7.002 × 7.133 Å at 60.8°. Energies are on a 1×2 k-mesh that is shifted off Γ. Levels are on a 2×2 one with Γ, which can miss a band's edge, and so are HSE06's energies, as differences from r²SCAN+rVV10's. One-shot HSE06 is HSE06's energy and levels on r²SCAN+rVV10's orbitals, without self-consistency. There is no vibrational energy, substrate or electrode. The learned potential PET-MAD, with an electrostatic term of ours, relaxed 514 arrangements of a face on 1 cut between the layers of cations, with the inside held, and then 14 whole films. It also relaxed 5 starts made from the forms that like films take at another thickness or strain, in a smaller cell or in a like compound. With steps from PET-MAD, r²SCAN+rVV10 relaxed 2 structures, and this is the lowest that keeps the phase. The others ended +0.27 eV from it. No larger cell was searched, and no other phase unless this film or a like one fell into it. Every atom was free, with no symmetry. The other functionals' values are single points on that structure and on its crystal's. By our own marks, a film keeps its phase if at most a twentieth of its middle layers' bonds break, as few are new, and as vectors they lie within 0.35 Å of the crystal's on average. A bond that moves by over 1.2 Å counts as broken.", "known_errors": ["r²SCAN+rVV10's bare surface energies, as means over Wulff shapes, against 17 measured on oxides, nearly all by calorimetry on powders: 28% off on average (our mark is 25%), and 7 are too large in size; the changes between them are 79% off (mark 50%), and 37 of 49 go the right way. This missed our marks. The measurements disagree too: monoclinic ZrO2 has 3.45 J/m² by its heat of solution (Radha et al., 2009), and 1.93 by that of adsorbing water (Drazin and Castro, 2015).", "r²SCAN+rVV10's shifts of the outer atoms, against 18 from diffraction on TiO2, Al2O3, MgO and ZnO: 64% off on average (our mark is 40%), and 12 are too large in size; 16 of 18 have the right sign. This missed our marks.", "The crystals' ionisation energies in HSE06, one-shot or self-consistent, against 9 from photoemission on oxides and GaN: 7% off on average (our mark is 10%), and 3 are too large in size; the changes between them are 71% off (mark 50%), and 24 of 27 go the right way. This missed our marks.", "A search with twice the effort, from another seed, found a lower form, by over 0.02 J/m², in 0 of 40 bare films that keep their phase. The largest gain was 0.00 J/m², or 0% of their mean surface energy.", "The records give the forms so found, but a film with no such start may have missed as much.", "In PBEsol, Quantum ESPRESSO's energies for each area differ from VASP's by 1.1% on average, in 82 of our bare films.", "On average over the 348 of our bare HfO2 films that had both, one-shot HSE06 differs from self-consistent HSE06 by 0.3% in the energy for each area, +0.05 eV (+0.6%) in the ionisation energy and +0.13 eV (+2.5%) in the gap.", "Another code, our DFT code, with its own PAW files, puts the polar, antipolar and tetragonal crystals' r²SCAN+rVV10 energies over the monoclinic's within 2.1 meV per cation of VASP's, and within 3.5%."], "doubts": ["Some of these results are doubtful; see the notes after them."], "thickness_at_the_crystal's_density_nm": 1.49, "r²SCAN+rVV10_phase": "Of the 53 bonds that its middle has as cut, it has broken 0, and it has made 0 new. As vectors they lie 0.12 Å from the crystal's. The coordination there is 6.6. So it keeps its phase.", "energies": {"about": "The film's energy over that of its crystal under the same strain, for the area of its two faces, so it's their mean.", "excess_energy_J_per_m2": {"r²SCAN+rVV10": 1.709, "r²SCAN": 1.437, "PBEsol": 1.365, "LDA": 1.628, "one-shot HSE06": 1.291, "spread_as_percent_of_the_main_value": 24}, "the_compound's_usual_phase": "monoclinic (P2₁/c)", "the_film's_energy_over_that_phase's_crystal_meV_per_cation": {"r²SCAN+rVV10": 530.4, "r²SCAN": 479.6, "PBEsol": 451.2, "LDA": 491.7, "one-shot HSE06": 446.4}, "its_own_crystal's_part_of_that_meV_per_cation": {"r²SCAN+rVV10": 65.5, "r²SCAN": 88.7, "PBEsol": 80.0, "LDA": 48.7, "one-shot HSE06": 95.1}}, "r²SCAN+rVV10_stress": {"about": "The film's stress beyond its crystal's, as the mean of its two faces. It's positive where a face would shrink, and x is along the cell's first axis.", "excess_stress_N_per_m": {"xx": 3.42, "yy": 4.46, "xy": 0.25}, "the_crystal's_own_GPa": {"xx": -6.48, "yy": -7.35, "xy": -0.57}}, "r²SCAN+rVV10_polarisation": {"the_crystal's_bound_charge_by_formal_charges": "0.97 e on each face of the cell (36 μC/cm²), positive on the bottom", "cations'_mean_shift_against_the_anions_along_x_y_and_the_normal_A": {"in_the_crystal": [0.204, -0.119, -0.18], "in_the_film's_middle": [0.196, -0.101, -0.064]}, "about_that_shift": "The film's is the crystal's, plus the mean change in each middle cation's offset from the centre of the 8 anions that are its nearest in the unstrained crystal. ", "that_shift_in_the_middle_along_the_crystal's_as_percent_of_it": 72}, "levels_eV": {"the_top's_vacuum_over_the_bottom's": {"r²SCAN+rVV10": 2.45, "r²SCAN": 2.46, "PBEsol": 2.22, "LDA": 2.22}, "about_the_edges": "Against the vacuum beside each face. The film's own edges are its last filled and first empty levels, wherever in the film they lie. The crystal's edges are those of the bulk, placed by the mean potential at the middle layers' cations, so they leave out surface states and confinement.", "the_film's_own_edges": {"r²SCAN+rVV10": {"top": {"ionisation_energy": 7.42, "electron_affinity": 4.57}, "bottom": {"ionisation_energy": 4.96, "electron_affinity": 2.12}, "gap": 2.84}, "one-shot HSE06": {"top": {"ionisation_energy": 8.16, "electron_affinity": 4.14}, "bottom": {"ionisation_energy": 5.71, "electron_affinity": 1.69}, "gap": 4.02}}, "the_crystal's_edges": {"r²SCAN+rVV10": {"top": {"ionisation_energy": 8.72, "electron_affinity": 3.71}, "bottom": {"ionisation_energy": 6.27, "electron_affinity": 1.26}, "gap": 5.01}, "one-shot HSE06": {"top": {"ionisation_energy": 9.47, "electron_affinity": 3.22}, "bottom": {"ionisation_energy": 7.02, "electron_affinity": 0.77}, "gap": 6.26}}}, "r²SCAN+rVV10_structure": {"about": "Coordinations are Hoppe's effective ones, with their weighted bond lengths. An anion's charge is Bader's, with its hydrogens'. A face's anions are those down to 1.2 Å under its outer layer of cations.", "space_group_within_0.05_A": "P1", "its_cut_leaves_two_like_faces": false, "the_crystal": {"coordination": 6.8, "bond_A": 2.12, "bader_charge_e": 2.66, "anions": ["4 O on 3 cations at 2.09 Å, -1.32 e", "4 O on 4 cations at 2.16 Å, -1.34 e"]}, "layers_of_cations_from_the_top": {"coordination": [5.7, 6.7, 6.6, 6.7, 5.8], "bond_A": [2.095, 2.113, 2.112, 2.112, 2.103], "bader_charge_e": [2.63, 2.66, 2.66, 2.66, 2.63]}, "spacings_between_them_A": [2.991, 3.003, 3.001, 2.99], "their_changes_from_the_crystal's_percent": [0.5, 0.9, 0.9, 0.5], "each_face's_anions_and_any_foreign_ones_inside": {"top": ["2 O on 2 cations at 1.98 Å, -1.25 e", "4 O on 3 cations at 2.11 Å, -1.33 e", "2 O on 4 cations at 2.18 Å, -1.33 e"], "bottom": ["1 O on 2 cations at 2.01 Å, -1.29 e", "5 O on 3 cations at 2.15 Å, -1.34 e", "2 O on 4 cations at 2.16 Å, -1.34 e"]}, "cell_A": [[7.002, 0.0, 0.0], [3.485, 6.224, 0.0], [0.0, 0.0, 28.1]], "fractional_positions": {"O": "0.2509 0.2784 0.7514; 0.7404 0.9521 0.7435; 0.3039 0.8624 0.7374; 0.7846 0.3377 0.7361; 0.1335 0.6521 0.7108; 0.6619 0.6832 0.6875; 0.1134 0.1816 0.6753; 0.5162 0.2670 0.6749; 0.9250 0.9529 0.6457; 0.3940 0.6445 0.6357; 0.9850 0.5418 0.6311; 0.4599 0.9998 0.6272; 0.7963 0.3399 0.6042; 0.3251 0.3634 0.5803; 0.7829 0.8660 0.5706; 0.1713 0.9525 0.5672; 0.5827 0.6394 0.5392; 0.0528 0.3332 0.5282; 0.6441 0.2280 0.5236; 0.1236 0.6813 0.5210; 0.4578 0.0236 0.4980; 0.9863 0.0453 0.4739; 0.4399 0.5509 0.4633; 0.8314 0.6409 0.4602; 0.2437 0.3230 0.4318; 0.7109 0.0200 0.4221; 0.3060 0.9119 0.4172; 0.7839 0.3678 0.4144; 0.1180 0.7090 0.3913; 0.6465 0.7305 0.3669; 0.0990 0.2320 0.3563; 0.4960 0.3224 0.3531; 0.8977 0.0165 0.3261; 0.3780 0.6949 0.3147; 0.9685 0.5875 0.3133; 0.4431 0.0499 0.3091; 0.7657 0.4057 0.2706; 0.2945 0.4057 0.2568; 0.7624 0.9078 0.2522; 0.1477 0.0016 0.2486", "Hf": "0.9761 0.9939 0.7158; 0.4576 0.0331 0.7122; 0.9896 0.4621 0.7118; 0.4678 0.5489 0.7080; 0.6568 0.6784 0.6109; 0.6416 0.1662 0.6087; 0.1376 0.2173 0.6034; 0.1239 0.7075 0.5990; 0.3179 0.3591 0.5032; 0.3054 0.8488 0.5008; 0.7970 0.9040 0.4977; 0.7836 0.3950 0.4929; 0.9764 0.0442 0.3969; 0.9677 0.5316 0.3938; 0.4556 0.5879 0.3905; 0.4451 0.0789 0.3862; 0.6480 0.7278 0.2928; 0.6121 0.2192 0.2856; 0.1193 0.2594 0.2839; 0.0978 0.7751 0.2795"}}, "notes_on_the_results": {"doubts": ["By formal charges, the crystal's polarisation and any moved ions leave over 11 μC/cm² on each face. So its energy and stress include those of the field and the changed polarisation throughout it, and aren't its faces' own."]}, "run_times": ["a crystal's r²SCAN+rVV10 relaxation in VASP, with steps from PET-MAD, 2 runs (12 atoms): 430 to 672 s each on 8 vCPUs (AMD EPYC).", "a search of the faces with the learned potential PET-MAD, 2 runs (60 atoms): 227 to 409 s each on 16 vCPUs (AMD EPYC, Intel Xeon).", "a film's r²SCAN+rVV10 relaxation in VASP, with steps from PET-MAD, 2 runs (60 atoms): 549 to 607 s each on 16 vCPUs (AMD EPYC).", "relaxations with the learned potential PET-MAD (60 atoms): 80 s on 8 vCPUs (AMD EPYC).", "a film's single points in VASP, in r²SCAN+rVV10, r²SCAN, PBEsol and the LDA, with Bader's charges by critic2 (60 atoms): 1,118 s on 16 vCPUs (AMD EPYC).", "a film's one-shot HSE06 single point in VASP, after one in r²SCAN+rVV10 (60 atoms): 1,121 s on 16 vCPUs (AMD EPYC).", "a crystal's single points in VASP, in r²SCAN+rVV10, r²SCAN, PBEsol and the LDA, with Bader's charges by critic2, 3 runs (12 atoms): 151 to 257 s each on 8 vCPUs (AMD EPYC).", "a crystal's one-shot HSE06 single point in VASP, after one in r²SCAN+rVV10, 4 runs (12 atoms): 124 to 188 s each on 8 vCPUs (AMD EPYC).", "a crystal's r²SCAN+rVV10 relaxation in VASP, with steps from PET-MAD (12 atoms): 473 s on 16 vCPUs (AMD EPYC).", "a crystal's single points in VASP, in r²SCAN+rVV10, r²SCAN, PBEsol and the LDA, with Bader's charges by critic2 (12 atoms): 176 s on 16 vCPUs (AMD EPYC)."]}